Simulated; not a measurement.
{"formula": "La3AlS6", "space_group": "Cmc2_1", "property": "core-level shift in X-ray photoemission", "of": {"line": "S 2p", "reference": "2H-TaS₂, in space group 194"}, "method": {"name": "r²SCAN without spin–orbit coupling, with a core electron taken out of one atom in a supercell of 40 atoms, and the valence electrons relaxed (ΔSCF). Our own script subtracts the reference crystal's result", "program": "VASP 6.6.1, with our DFT code and pydefect 0.10.1 for a charged supercell's images", "known_error": "In our tests on 31 lines of mostly covalent crystals with a gap and no oxygen or halogen, it missed the measured shifts by 0.3 eV on average, usually too high, and by about 0.9 in diamond, AlN and ZnS, while in ionic oxides most shifts were about 1 eV too high."}, "notes": ["The hole leaves the supercell charged. The screening part includes a correction of +0.37 eV for its periodic images, with the electrons' permittivity of 5.4 to 5.6 that our DFT code gives in r²SCAN.", "Counted from the valence band's top, as the known error's measurements of such crystals are too, a shift tells as much of that top as of the atom's charge. Counted from the Fermi level, as most spectra are, the line would lie higher by up to that top's real distance from the conduction band. The top is r²SCAN's, whose error differs between kinds of state, so a small shift between two crystals with unlike tops may be the functional's.", "The sites of S are numbered as the structure lists them, and a value without a site is the mean over its atoms.", "A positive shift is a higher binding energy than the reference's. The initial-state part is from the level's depth in the ground state, and the screening part is positive where the hole is screened less well than in the reference. Satellites, vibrations and surfaces are left out.", "The level's depth is from the crystal's own cell, and the screening part from two runs of the supercell with the same settings, with the hole and without. There the hole's atom is a species of its own, and the others may have softer PAW files.", "The reference was calculated at its measured structure.", "The remaining notes are on the crystal's structure and ground state.", "The gap in r²SCAN+rVV10 is typically 20 to 30% too narrow, by our tests."], "structure": {"cell": {"a": 11.137, "b": 13.865, "c": 6.699}, "sites": [["La", "4a", 0, 0.1043, 0], ["La", "8b", 0.1857, 0.3983, 0.07], ["Al", "4a", 0, 0.3037, 0.6166], ["S", "4a", 0, 0.2841, 0.2827], ["S", "4a", 0, 0.4567, 0.744], ["S", "8b", 0.1596, 0.2391, 0.7747], ["S", "8b", 0.1606, 0.0219, 0.2862]], "relaxed_in": "r²SCAN+rVV10", "starting_structure": "a calculated one from the Open Quantum Materials Database"}, "values": {"binding_energy_from_the_valence_band_top_eV": 160.13, "binding_energy_shift_eV": -0.68, "initial_state_part_eV": -1.48, "screening_part_eV": 0.8, "binding_energy_from_the_valence_band_top_by_site_eV": {"S1": 160.29, "S2": 160.46, "S3": 160.23, "S4": 159.78}, "binding_energy_shift_by_site_eV": {"S1": -0.52, "S2": -0.35, "S3": -0.58, "S4": -1.03}, "initial_state_part_by_site_eV": {"S1": -1.38, "S2": -1.13, "S3": -1.44, "S4": -1.74}, "screening_part_by_site_eV": {"S1": 0.85, "S2": 0.78, "S3": 0.86, "S4": 0.71}, "counted_from": "the valence band's top", "reference_counted_from": "the Fermi level"}, "ground_state": {"method": "r²SCAN+rVV10", "program": "our DFT code", "energy_above_hull_meV_per_atom": 18, "magnetic_order": "none"}, "run_times": {"this_property": ["Our DFT code, r²SCAN DFPT permittivity and Born charges with their ground state (20 atoms, 48 k-points, further k-points of its own for the field's response): 38 s on 16 vCPUs (Intel Xeon).", "pydefect, image-charge correction: 1 s on 4 vCPUs (AMD EPYC).", "Its runs, timed or not, include those on its reference."]}}